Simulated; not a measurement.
{"formula": "AlI3", "space_group": "P2_1/c", "property": "relaxed structure and ground state", "method": {"name": "PBE", "program": "VASP 6.6.1", "in_general": "The crystal is relaxed with density functional theory in VASP, a plane-wave PAW code, using PBE, a GGA functional, with spin. DFT starts from a learned potential's guess (PET-MAD or PET-OMat) where that lies near the starting structure, and from the starting structure too where the guess goes far. A few collinear magnetic orders are tried wherever a moment survives, and the relaxation keeps the starting symmetry unless such an order lowers it. All this is at 0 K, for perfectly ordered crystals, without zero-point energy, spin–orbit coupling, a Hubbard U or long-range dispersion forces. VASP gives the energies, forces and stresses, and our own optimiser moves the atoms and the cell, with the stress corrected for the finite cutoff.", "caveats": ["Spin–orbit coupling, which is left out, may narrow this gap. In our tests on 207 iodides, pooled over methods from PBE and r²SCAN to hybrids and G₀W₀, it took 0.2 eV off the gap in the median, and up to 0.5."]}, "caution": "Some of these results are doubtful; see the notes after them.", "values": {"volume_Å3_per_atom": 54.93, "density_g_per_cm3": 3.08, "formation_energy_eV_per_atom": -0.672, "band_gap_eV": 3.29, "least_direct_gap_eV": 3.3, "magnetic_order": "none"}, "structure": {"cell": {"a": 10.356, "b": 6.943, "c": 12.889, "beta": 108.5}, "sites": [["Al", "4e", 0.1836, 0.0075, 0.046], ["I", "4e", 0.0033, 0.7058, 0.3939], ["I", "4e", 0.3053, 0.2727, 0.4552], ["I", "4e", 0.3173, 0.7019, 0.6999]], "relaxed_in": "PBE", "starting_structure": "a measured one from the Crystallography Open Database", "before_relaxation": {"space_group": "P2_1/c", "cell": {"a": 9.591, "b": 6.069, "c": 11.902, "beta": 108.05}, "sites": [["Al", "4e", 0.1947, 0.0019, 0.0485], ["I", "4e", 0.0008, 0.7312, 0.3833], ["I", "4e", 0.3274, 0.2495, 0.4538], ["I", "4e", 0.3295, 0.7448, 0.7094]]}}, "measured": ["Measured at an unlisted temperature: a = 9.591 Å, b = 6.069 Å, c = 11.902 Å and β = 108.05° (Zeitschrift für Kristallographie 219, 88, 2004; COD 8104000). The relaxed volume is 33.4% larger. In the measured cell, the relaxed fractional coordinates put every atom within 0.30 Å of its measured place."], "notes_on_the_results": {"notes": ["Relaxed AlI₃: space group P2_1/c, 16 atoms in the primitive cell, 54.93 Å³ per atom, 3.08 g/cm³", "Neighbours: Al has 4 I (2 at 2.49 and 2 at 2.68 Å) [AlI₄ tetrahedron, angles 95 to 120°]. I1 has 2 Al at 2.68 Å (85° apart). I2 has 1 Al at 2.49 Å. I3 has 1 Al at 2.49 Å. The shortest Al–Al distance is 3.61 Å.", "The strongest bonds, judged by their lengths, form separate Al₂I₆ groups, and the shortest contact between those is I–I at 4.64 Å.", "Formation energy: −0.672 eV per atom, from fcc Al (space group Fm-3m) and solid I₂ (space group Cmce).", "Magnetism: no moments survive from a start with parallel spins.", "Band gap (PBE): 3.29 eV, indirect, from a point near k = (0.42, 0.43, 0.14) to a point near k = (0.25, 0.24, −0.25). At their nearest, the two edges' k-points lie 0.29 Å⁻¹ apart. The least direct gap is 3.30 eV, at Γ. Spin–orbit coupling, which is left out, may narrow this gap. In our tests on 207 iodides, pooled over methods from PBE and r²SCAN to hybrids and G₀W₀, it took 0.2 eV off the gap in the median, and up to 0.5. Here k is in the reciprocal axes of the conventional cell."], "on_the_method": {"caveats": ["Its layers, chains or molecules are all but unbound in this functional, so its volume probably depends on where the relaxation stopped."]}}, "run_times": {"this_calculation": ["VASP, PBE single point (16 atoms, 9 k-points, spin-polarised, light settings): 38 s on 32 vCPUs (AMD EPYC).", "The learned potential PET-OMat, finite-difference Hessian to precondition DFT's relaxation, 3 runs (16 atoms): 9 to 11 s each on 4 vCPUs, summing to 29 s.", "VASP, PBE relaxation, 3 runs (16 atoms): from 1.7 min (9 k-points, 4 steps) to 3.8 min (9 k-points, 8 steps) on 32 vCPUs (AMD EPYC), summing to 8.1 min.", "VASP, PBE single point with band energies (16 atoms, 12 k-points, bands at 127 k-points): 2.8 min on 32 vCPUs (AMD EPYC).", "Together these used 6.2 vCPU-hours."]}}